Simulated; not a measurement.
{"property": "charge levels of a point defect", "host": "4H-SiC", "formula": "SiC", "space_group": "P6_3mc", "defect": "P on a site of Si", "symbol": "P_Si", "method": "The defects' values and the gaps are calculated by DFT, and not measured. The main ones are the hybrid HSE06's, with r²SCAN's beside them where those were obtained. The program is the DFT code, a plane-wave PAW code, at 420 eV, with one mean-value k-point in each supercell. In every functional the cell is held at r²SCAN's lattice, and the host's sites and the distances between them are r²SCAN's. At each charge r²SCAN relaxed many starts in the small cell (sites, bonds made or broken, spins and random moves), and the best of those in the main cell. HSE06 then relaxed the best few at the charges that might be stable, with further starts where a carrier might settle on one atom. In the main cell the lowest states' energies add r²SCAN's change from that k-point to a 2×2×2 mesh. Charged cells have Kumagai and Oba's correction (Phys. Rev. B 89, 195205), by our own code, with the static permittivity. Band edges are the perfect crystal's in the same functional, a hybrid's from a coarse mesh plus r²SCAN's change to a fine one, and they aren't shifted to the measured gap. As a check of the size, r²SCAN's lowest structures were relaxed again in the large cell. There is no spin–orbit coupling, dispersion term or vibrational energy. Each run's spin is collinear and fixed. Open shells with no net spin were tried only on dangling bonds in a covalent crystal, or where some moments had turned over by themselves. Holes on separate anions were mostly tried only with parallel spins, so their net spin is undecided.", "known_error": "Against 60 measured levels of pairs, most of them in Si and none a deep one in an oxide, this method's HSE06 missed by 0.09 eV on average and by at most 0.42, so close levels or spins may be in the wrong order, and 14 of the 60 came out metastable or at or beyond a band's edge. Against 18 measured binding energies HSE06 missed by 0.21 eV on average and by at most 0.74, nearly always binding too strongly. Other functionals' values weren't checked against measurements. Levels in wide-gap oxides and nitrides are probably less sure, since they move with the share of exact exchange. The large cell moved about 95% of r²SCAN's levels and bindings by 0.09 eV or less, though it tends to move a layered host's further. Searching 61 defects again, with three times the random moves, found a lower state in HSE06 for 5 of them, by 0.2 to 0.5 eV, and at 7 of 183 stable charges.", "definitions": "Each charge has the lowest sites, shape and spin that were found for it, so a level may join states on unlike sites. Levels are thermodynamic. Stable charges, structures and unlabelled values are HSE06's. A level at or just beyond an edge is of a localised state, and may lie inside the real gap, above all where HSE06's is too narrow. Another functional's values are for the same charges, from its own valence band, and may lie outside its own gap. They're left out where no such state was obtained in it, or its lowest isn't counted. A state isn't counted if a carrier has over 30% of its weight spread on the far half of the atoms, so shallow, hydrogen-like levels are missing, and such a donor or acceptor shows as charged across the gap. Nor is one in which the host breaks down at an extreme charge, by joining its anions with more holes than the parts bring or by further atoms leaving their sites, though most that have a milder charge's shape do count, as do most pairs with v_O at +2. Such states weren't searched in full. A state's energy is its cell's less the perfect cell's, with its electrons exchanged at the valence band's top and no reservoir for its atoms. Its nearest atoms are in Å from its middle. An atom's moment is the spin in its share of the cell, which can be a neighbour's dangling bond's. A small v is a vacancy.", "notes_with_values_in_HSE06_unless_they_name_another_method": [], "band_gap_eV": {"HSE06": 3.14, "r2SCAN": 2.6}, "stable_charges_in_HSE06": [1], "charge_transition_levels": [], "states": [{"method": "HSE06, with r²SCAN's change to the finer mesh in its energy", "charge": 1, "stable_for_fermi_levels_eV": [0.0, 3.14], "net_spin_μB": 0, "structure": "One P lies on a 4-fold site of Si, with 4 C at 1.82 Å.", "energy_eV": {"HSE06": -120.563}, "of_which_Kumagai_Oba_correction_eV": 0.177, "nearest_atoms": ["P 0.00 0.00 0.00", "C -1.48 -0.86 -0.60", "C 1.48 -0.86 -0.60", "C 0.00 1.71 -0.60", "C 0.00 0.00 1.82"], "next_state_found": {"method": "HSE06, with r²SCAN's change to the finer mesh in its energy", "higher_by_eV": {"HSE06": 0.05}, "net_spin_μB": 0, "structure": "One P lies on a 4-fold site of Si, with 4 C at 1.82 to 1.83 Å."}}], "search": {"charges_tried": [-1, 0, 1, 2, 3], "r2SCAN_relaxations_in_the_small_cell": 278, "r2SCAN_relaxations_in_the_main_cell": 8, "HSE06_relaxations": 2}, "host_crystal": {"lattice": "relaxed in r²SCAN", "primitive_cell_Å": ["3.0775 0.0000 0.0000", "-1.5388 2.6652 0.0000", "0.0000 0.0000 10.0765"], "atoms_Å": ["Si 0.0000 0.0000 10.0762", "Si 0.0000 0.0000 5.0380", "Si 0.0000 1.7768 2.5194", "Si 1.5388 0.8884 7.5577", "C 0.0000 0.0000 1.8885", "C 0.0000 0.0000 6.9268", "C 0.0000 1.7768 4.4143", "C 1.5388 0.8884 9.4526"], "static_permittivity_in_r2SCAN_xx_yy_zz": [9.7, 9.7, 10.4], "supercells": {"small": {"atoms": 96, "nearest_image_Å": 10.7}, "main": {"atoms": 160, "nearest_image_Å": 12.3, "matrix": [[0, 4, 0], [2, -1, -1], [-5, -2, 0]], "k_point": [0.188, 0.145, 0.25]}, "large": {"atoms": 320, "nearest_image_Å": 15.9}}}, "run_times": ["search of many r²SCAN relaxations, four at a time, in the small cell, 5 runs (96 atoms): 459 to 795 s each on 16 vCPUs (AMD EPYC).", "r²SCAN relaxation, in the main cell, 9 runs: 28 to 68 s each on 8 vCPUs (AMD EPYC).", "HSE06 band edges, in the primitive cell (8 atoms): 8 s on 32 vCPUs (AMD EPYC).", "r²SCAN band edges, in the primitive cell, 2 runs (8 atoms): 6 to 10 s each on 32 vCPUs (AMD EPYC).", "HSE06 relaxation, in the main cell, 3 runs: 5 s each on one H100.", "r²SCAN single point, in the main cell on 2×2×2 k-points, 5 runs: 29 to 42 s each on 16 vCPUs (AMD EPYC).", "r²SCAN single point, in the main cell, 2 runs: 17 to 18 s each on 8 vCPUs (AMD EPYC).", "r²SCAN relaxation, in the large cell: 31 s on 32 vCPUs (AMD EPYC).", "r²SCAN relaxation, in the large cell: 4 s on one H100."]}